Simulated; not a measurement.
{"series": "Capture at the levels of As_Ge–v_Ge in germanium", "what_changes": "the charge", "about": "These values are gathered from the members' own records, and the series may have further members that aren't given here. A pair of members is compared in the methods that have both. The methods disagree on it if two put it in opposite orders, each by more than any stated margin, and it's otherwise too close to tell if one is within that margin. Signs are counted likewise. A percentage is null where the mean size is within the margin. Agreement between methods doesn't show that they're right.", "quantities": [{"quantity": "the level above the valence band, in eV", "methods_and_checks": ["DFT, in supercells of 120 to 224 sites, with the screened hybrid HSE06, r²SCAN with 1/ε∞ of exact exchange (DD-r²SCAN), the middle-range hybrid HISS and plain r²SCAN. Each has its own band edges and its own curves, along the line between the two charges' minima. A small v is a vacancy. HSE06's levels passed their lab check, missing 55 measured ones, mostly in Si, Ge and GaN, by 0.13 eV on average (10% of the gap), while HISS's and r²SCAN's failed it. HSE06's differences within a host missed by 0.14 eV, nearly their own mean size, its only three in oxides were about 0.4 eV too shallow, and no gate oxide or silicon nitride was checked."], "members": [{"member": "(0/-1)", "note": "Its own record has further notes.", "HSE06": 0.17, "DD-r²SCAN": 0.16, "HISS": 0.4}, {"member": "(-1/-2)", "note": "Its own record has further notes.", "HSE06": 0.4, "DD-r²SCAN": 0.36, "HISS": 0.55}, {"member": "(-2/-3)", "note": "Its own record has further notes.", "HSE06": 0.59, "DD-r²SCAN": 0.58, "HISS": 0.8}], "agreement": {"all methods": {"on_each_member's_sign": {"disagree": 0}, "on_each_pair's_order": {"disagree": 0}}, "DD-r²SCAN against HSE06": {"on_each_member's_sign": {"disagree": 0}, "on_each_pair's_order": {"disagree": 0}, "mean_difference": -0.02, "mean_absolute_difference_as_percent_of_the_mean_size": 5.2, "mean_absolute_difference_in_changes_between_members_as_percent_of_their_mean_size": 7.1}, "HISS against HSE06": {"on_each_member's_sign": {"disagree": 0}, "on_each_pair's_order": {"disagree": 0}, "mean_difference": 0.197, "mean_absolute_difference_as_percent_of_the_mean_size": 50.9, "mean_absolute_difference_in_changes_between_members_as_percent_of_their_mean_size": 19.0}}}, {"quantity": "the mean of the two charges' relaxation energies, in eV", "methods_and_checks": ["DFT, in supercells of 120 to 224 sites, with the screened hybrid HSE06, r²SCAN with 1/ε∞ of exact exchange (DD-r²SCAN), the middle-range hybrid HISS and plain r²SCAN. Each has its own band edges and its own curves, along the line between the two charges' minima. A small v is a vacancy. These missed their lab check: 20 in HSE06, mostly in GaN, were too large by 0.17 eV on average (53% of their mean), as an offset and not a factor, though changes within a host were good to 28%."], "members": [{"member": "(0/-1)", "note": "Its own record has further notes."}, {"member": "(-1/-2)", "note": "Its own record has further notes."}, {"member": "(-2/-3)", "note": "Its own record has further notes."}]}, {"quantity": "the classical barrier to capturing an electron, in eV, where the level is in the gap and the curves give one under 2.5", "methods_and_checks": ["DFT, in supercells of 120 to 224 sites, with the screened hybrid HSE06, r²SCAN with 1/ε∞ of exact exchange (DD-r²SCAN), the middle-range hybrid HISS and plain r²SCAN. Each has its own band edges and its own curves, along the line between the two charges' minima. A small v is a vacancy. These missed their lab check: half of 16 in HSE06 were 0.12 to 2.3 eV where the measured activation energy is under 0.09, so a high one doesn't show that the real capture is slow."], "members": [{"member": "(0/-1)", "note": "Its own record has further notes. HSE06's is not found, as the level stops moving."}, {"member": "(-1/-2)", "note": "Its own record has further notes. HSE06's rests on an extended curve."}, {"member": "(-2/-3)", "note": "Its own record has further notes.", "DD-r²SCAN": 0.02}]}]}